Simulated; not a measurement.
{"formula": "Tc2H", "space_group": "P-3m1", "property": "plasma frequency and Fermi velocity", "method": {"name": "r²SCAN", "program": "The DFT code and BoltzTraP2 26.3.1", "known_error": "In our tests on 28 metals, its plasma frequencies missed the measured ones by 13% in the median and were mostly too high, most of all in the magnets Fe and FeSn, at 1.7 and 2.6 times the measured."}, "notes": ["BoltzTraP2 interpolated the bands from 756 irreducible k-points. The sums over the Fermi surface are at 300 K, without spin–orbit coupling. The plasma frequency is Drude's, unscreened. All electrons are taken to have one mean free path λ, which isn't calculated. Correlations that make electrons heavier are left out."], "structure": {"cell": {"a": 2.803, "c": 4.441}, "sites": [["Tc", "2d", "1/3", "2/3", 0.2644], ["H", "1a", 0, 0, 0]], "relaxed_in": "r²SCAN", "starting_structure": "a calculated one, made by putting other elements into a structure from the Materials Project or the Crystallography Open Database and relaxing it with the learned potential PET-OMat"}, "values": {"plasma_frequency_eV": 6.43, "rms_fermi_velocity_1e5_m_per_s": 5.53, "resistivity_times_mean_free_path_1e-16_ohm_m2": 6.83, "lowest_plasma_frequency_eV": 6.31, "highest_plasma_frequency_eV": 6.66, "resistivity_times_mean_free_path_along_best_axis_1e-16_ohm_m2": 6.0, "resistivity_times_mean_free_path_along_worst_axis_1e-16_ohm_m2": 7.33}, "ground_state": {"method": "r²SCAN", "program": "dft", "energy_above_hull_meV_per_atom": 0, "magnetic_order": "none"}, "notes_on_the_results": {"notes": ["The plasma frequency is 6.31 eV in the ab plane and 6.66 along c, with a root mean square of 6.43. On their own k-mesh, these sums have 0.52 states per eV and atom at the Fermi level.", "The resistivity times λ is 7.33 × 10⁻¹⁶ Ω m² in the ab plane and 6.00 along c, with a harmonic mean of 6.83."]}, "run_times": {"this_property": ["r²SCAN single point with band energies, 3 runs (3 atoms, 1,728 k-points): from 4 s (bands at 303 k-points) to 7 s (bands at 320 k-points) on 4 vCPUs, summing to 16 s.", "BoltzTraP2, band interpolation and Boltzmann transport, 2 runs (3 atoms, 4 bands): 11 s (303 irreducible k-points) and 11 s (756 irreducible k-points) on 4 vCPUs (AMD EPYC).", "Together these used 2.5 vCPU-minutes."]}}